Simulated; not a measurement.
{"formula": "Y2Au6Al", "space_group": "P-3m1", "property": "electric field gradients and quadrupole couplings", "method": {"name": "r²SCAN", "program": "dft", "known_error": "These runs use's own PAW data, which differ from the ground state's."}, "notes": ["The gradients are for atoms at rest. Vzz is the tensor's principal value of largest size. A coupling is the size of eQVzz/h, for the isotope's tabulated quadrupole moment Q (Stone, IAEA, INDC(NDS)-0833, 2021).", "Spin–orbit coupling is left out, which can move the gradients at and beside Au. In our tests it moved some heavy elements' by next to nothing, and Bi's in Bi₂Se₃ by over half."], "caution": "Some of these results are doubtful; see the notes after them.", "values": {"sites": {"Y": {"Vzz_1e21_V_per_m2": null}, "Au": {"Vzz_1e21_V_per_m2": -4.95, "asymmetry": 0.83, "Vzz_axis": "at 48° to its shortest bond (to Al)", "isotope": "197Au", "quadrupole_coupling_size_MHz": 65.5, "highest_NQR_line_MHz": 36.3}, "Al": {"Vzz_1e21_V_per_m2": -0.41, "asymmetry": 0.0, "isotope": "27Al", "quadrupole_coupling_size_MHz": 1.45, "highest_NQR_line_MHz": 0.434}}}, "structure": {"cell": {"a": 6.073, "c": 5.638}, "sites": [["Y", "2d", "1/3", "2/3", 0.1588], ["Au", "6i", 0.178, 0.822, 0.6917], ["Al", "1a", 0, 0, 0]], "relaxed_in": "r²SCAN", "starting_structure": "a calculated one from the Alexandria database"}, "ground_state": {"method": "r²SCAN", "program": "dft", "energy_above_hull_meV_per_atom": 57, "magnetic_order": "none"}, "notes_on_the_results": {"notes": ["In 10²¹ V/m², Vzz comes out as +0.14 (asymmetry 0.00) at Y. That isn't given as a value, since it changes much with the k-points.", "By Löwdin's projections in the DFT code, Au's d orbitals hold 9.67 electrons, and dxy + dx²−y² − (dxz + dyz)/2 − dz² is −0.01, with z along the axis of Vzz. These counts move charge from anions to cations, so they compare only between sites with like neighbours, and to about 0.03 electron. A positive imbalance makes Vzz more positive, but uneven p orbitals, which aren't counted, often outweigh it.", "The gradient at Au is less sure than the known error says. Those of linear gold(I) were 11 to 38% too small, and those of square-planar gold(III) up to 1.9 mm/s off, most of all where the measured one is near zero.", "At Al, a coarser mesh of k-points may change the gradient by up to a quarter, or by 0.04 × 10²¹ V/m² where it is small.", "Where the asymmetry is near 1, Vzz's sign and axis say little."]}, "run_times": {"this_property": ["r²SCAN single point with electric field gradients (9 atoms, 2,880 k-points): 97 s on 4 vCPUs (Intel Xeon).", "r²SCAN single point with electric field gradients on a coarser k-mesh as a check (9 atoms, 1,188 k-points): 27 s on 4 vCPUs (Intel Xeon).", "r²SCAN single point (9 atoms, 576 k-points): 35 s on 4 vCPUs (AMD EPYC).", "Together these used 11 vCPU-minutes."]}}